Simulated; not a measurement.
{"formula": "Rb5P4", "space_group": "C2/m", "property": "magnetic ground state among collinear orders", "method": {"name": "r²SCAN+rVV10", "program": "dft", "known_error": "On insulators without a U in our tests, it told rightly whether a magnet has a net moment or is an antiferromagnet in 124 of 135, missed measured ordered moments by 0.4 μB on average, and gave an order to 9 of 22 that really have none. Its competing phases and elements may have used any of our builds. Put on one zero, their energies agreed within 0.13 meV per atom in nine of ten, but about one magnetic run in fifty ended in another state."}, "notes": ["The moments are spins alone, and a site's is that within a sphere whose radius is about 0.4 of its atom's shortest bond.", "A label such as P1 counts that element's sites, in the structure's order."], "caution": "Some of these results are doubtful; see the notes after them.", "values": {"magnetic_order": "antiferromagnetic", "kind_of_order_is_decided_in_this_method": true, "net_moment_μB_per_formula_unit": 0.0, "site_moments_μB": {"P1": [0.08, -0.08]}, "list_of_orders": [{"order": "the ground state's order", "energy_meV_per_magnetic_atom": -12.9}, {"order": "no moments", "energy_meV_per_magnetic_atom": 0}]}, "structure": {"cell": {"a": 11.541, "b": 5.387, "c": 10.31, "beta": 118.4}, "sites": [["Rb", "2a", 0, 0, 0], ["Rb", "4i", 0.1264, 0, 0.4264], ["Rb", "4i", 0.2462, 0, 0.835], ["P", "4i", 0.4129, 0, 0.3872], ["P", "4i", 0.4694, 0, 0.2129]], "relaxed_in": "r²SCAN+rVV10", "starting_structure": "a calculated one, made by putting other elements into a structure from the Materials Project or the Crystallography Open Database and relaxing it with the learned potential PET-OMat"}, "ground_state": {"method": "r²SCAN+rVV10", "program": "dft", "energy_above_hull_meV_per_atom": 0}, "notes_on_the_results": {"notes": ["By their coarse meshes of k-points, the list's energies can be several meV off.", "Spins are parallel out to 2.24 Å, and opposed in all of the P1–P1 pairs at 5.39 Å and in all at 5.83 Å. The spins form alternating (1 1 −1) layers, 4.7 Å apart.", "This is the lowest state found from seven collinear starts. The list's distances and energies, per magnetic atom, are from rougher runs with fewer k-points, on the structure relaxed from parallel spins. With the full k-points, and relaxed only where that promised a gain, this state lies 13.4 meV per magnetic atom below the state without moments. Relaxing this order promised next to no gain, so its structure is the one to which the parallel start relaxed. The atoms that count as magnetic here are half of the P.", "In r²SCAN+rVV10, a gap as narrow as this crystal's is often half the real one, or less."]}}